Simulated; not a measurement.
{"formula": "Sc5TiAl4", "space_group": "P4/mmm", "property": "magnetocrystalline anisotropy and orbital moments", "method": {"name": "r²SCAN with spin–orbit coupling, in the projected form, by second variation, summed by tetrahedra", "program": "dft", "known_error": "On 20 ferromagnetic metals in our tests, given their measured structures and orders, it had the measured easy direction for 16 and the anisotropy constant within a factor of two for 10, but another order can reverse its sign. r²SCAN has no unique form for spins that can tilt. On 60 random magnets with small cells, in the DFT code but with smearing, older PAW data and coarser k-meshes, the spin–orbit part in its multicollinear form, which we trust less, differed from the projected form's by a median of 21%, and had the other sign for 6. In the projected form, second variation came within 10% of self-consistent runs for 56 of the 58 of those that had both."}, "notes": ["In the calculated order, spins are opposed in all of the Ti–Ti pairs at 3.36 Å and in none at 4.75 Å. The real crystal's pattern can be another.", "The anisotropy is for 0 K, and includes the dipolar energy. We haven't tested the orbital moments against measurements."], "caution": "The crystal's structure or ground state is in some doubt; see the notes after the results.", "values": {"anisotropy_constant_MJ_per_m3": 0.014, "anisotropy_energy_meV_per_magnetic_atom": 0.017, "easy_axis": "c", "direction_is_clear_of_the_k_point_error": true, "orbital_moments_μB": {"spins along c": {"Ti": -0.014}, "spins along a": {"Ti": -0.016}}}, "structure": {"cell": {"a": 3.36, "c": 17.388}, "sites": [["Sc", "1a", 0, 0, 0], ["Sc", "2g", 0, 0, 0.1953], ["Sc", "2g", 0, 0, 0.3929], ["Ti", "1d", 0.5, 0.5, 0.5], ["Al", "2h", 0.5, 0.5, 0.0975], ["Al", "2h", 0.5, 0.5, 0.2948]], "relaxed_in": "r²SCAN", "starting_structure": "a calculated one from the Alexandria database"}, "ground_state": {"method": "r²SCAN", "program": "dft", "energy_above_hull_meV_per_atom": 40, "magnetic_order": "antiferromagnetic"}, "notes_on_the_results": {"notes": ["Spin–orbit coupling is added to the collinear state by second variation. In r²SCAN the spin moments within atomic spheres are Ti ±1.24 μB.", "The easy axis is c. Spins at right angles to it, along a, cost 0.0167 meV per magnetic atom more, so K = 0.0136 MJ/m³, to within about 0.0003 from the k-points and how they are summed.", "In meV per magnetic atom, the energy along a less that along c is made of +0.0085 from spin–orbit coupling in second variation with smearing, +0.0006 from removing the smearing and +0.0076 from the dipolar fields between the atoms (without a sample's shape). Half the change in each element's spin–orbit energy is Sc +0.0054, Ti +0.0029, Al +0.0001. That splits what two elements cause together equally between them, and would add up to the first part if second order were exact.", "Orbital moments are means over a site's atoms, projected on orthogonalised (Löwdin) atomic orbitals, in second variation, and positive where parallel to the atom's spin.", "The dipolar part is summed over the spin density of the run without spin–orbit coupling. It leaves out each atom's field on itself, taking an atom to be all the points that lie nearest to it. With touching spheres as the atoms, it would be +0.0085 meV per magnetic atom, in place of +0.0076.", "In its projected form, r²SCAN sees the spin density only along the direction that is being tested, so a tilt of the spins away from that direction has no exchange field.", "The finest k-mesh has 1,024 points. The directions' energies are summed on it by tetrahedra, which have no smearing but converge more slowly with the k-mesh. The density, the spin and orbital moments and the elements' shares have a Gaussian smearing of 0.1 eV. The PAW data and the cutoff, of 396 eV, are the defaults of the DFT code.", "The remaining notes are on the crystal's structure and ground state.", "Only some starts reach its moments, and DFT often gives such a metal moments that the real one lacks, so this one's may not be real."]}, "run_times": {"this_property": ["r²SCAN single point (20 atoms, 128 k-points, spin-polarised): 1.9 min on 4 vCPUs (Intel Xeon).", "NumPy and SciPy, dipolar sum over the spin density: 40 s on 4 vCPUs (Intel Xeon).", "r²SCAN single point with force-theorem magnetic anisotropy, continued from the converged state, 2 runs (20 atoms, 128 k-points, spin-polarised): 6.3 min and 17 min (1,024-point k-mesh for the non-self-consistent bands) on 4 vCPUs (Intel Xeon).", "Together these used 1.7 vCPU-hours."]}}